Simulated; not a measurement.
{"title": "Ge in place of In, by its depth in InP(110)", "sort": "surface segregation", "process": "epitaxy on InP from the vapour, or its doping, pretreatment or contamination", "equation": "Ge (deep) + In (shallow) → Ge (shallow) + In (deep)", "surface": "InP(110): unreconstructed, and the face of cleavage rather than the usual one of growth. It is clean.", "series": [{"series": "surface segregation, as the dopant changes (its sublattice: cation sites; crystal: InP; face: (110); cover: none)", "what_changes": "the dopant", "here": "Ge"}, {"series": "surface segregation, as the face changes (dopant: Ge; its sublattice: cation sites; crystal: InP; cover: none)", "what_changes": "the face", "here": "(110)"}, {"series": "surface segregation, as the crystal changes (dopant: Ge; its sublattice: cation sites; face: (110); cover: none)", "what_changes": "the crystal", "here": "InP"}], "method": {"slab": "The slab has 9 atomic layers, and was built at the bulk's r²SCAN+rVV10 lattice constants. Its lowest layer is held, as is the underside's ending of H. The top's reconstruction and cover were chosen, and weren't tested against others. The dopant was relaxed from the lattice's sites, and from those with four neighbours in the lattice also with one bond stretched. No other form, such as an interstitial, was searched for. For this record DFT relaxed all but the 24 held atoms of the slab's 120 (In₅₃GeP₅₄H₁₂), in a periodic cell of 12.49 by 11.77 Å at 90° (1.47 nm²) that is 30 Å high.", "dft": "Plane-wave PAW DFT in our DFT code, with a cutoff of 510 eV (around which the plane waves fade out), a 2×2 mesh of k-points shifted from Γ by 0.5 and 0.5 of a step, Gaussian smearing of 0.02 eV and a dipole correction. Structures were converged on r²SCAN+rVV10's own forces, to 0.03 eV/Å unless a doubt says otherwise, by our optimiser, in which a learned potential only chooses the next point. Each energy is then a single point with a search for lower electronic states, magnetic ones included. The values in HSE06-D3(BJ), rev-vdW-DF2 and RPBE are such single points on r²SCAN+rVV10's structures, and not those methods' own minima or saddles. RPBE has no dispersion term, so can put a state that dispersion binds, as it does a large adsorbed molecule, far too high.", "search": "Each slab was relaxed by DFT from the built lattice, with no search for rebuilt forms, so a lower form may exist.", "warnings": "The optimiser's points go through the program's interface for dynamics, which can warn of a trajectory's energy whenever the search jumps to an unrelated structure. A real change of electronic state at a given structure shows against its single point, and is then listed as a doubt."}, "known_errors": ["This sort of step missed our check against measurements. Against 6 measured segregation enthalpies on Si(001) and Ge(001), r²SCAN+rVV10 was off by 0.29 eV on average (53% of their mean size), and too low in 4. On the same structures the error was 0.30 eV (53%) in HSE06-D3(BJ), 0.26 eV (47%) in rev-vdW-DF2, 0.28 eV (51%) in RPBE. Of 9 differences over 0.3 eV between those cases, r²SCAN+rVV10 had the right sign in 8, and was off by 0.39 eV (72%) on average. The references are all one laboratory's, from growth that may not have reached equilibrium, and no compound was checked.", "On our structures, mostly of non-metals, VASP's single points repeated 133 of r²SCAN+rVV10's barriers to 0.008 eV on average (1% of their mean size), and 159 reaction energies to 0.012 eV (1%). A finer k-mesh moved such values by under 0.01 eV on average (under 1%), and by 0.17 eV at most.", "Segregation energies can depend more on the k-mesh than that average, where the dopant gives a carrier. A dopant can also give its carrier to the surface's own states, and its energy then needn't have levelled off by the deep reference's layer.", "Energies are electronic ones, extrapolated to no smearing, with no zero-point, thermal or entropy terms and no spin–orbit coupling. They hold for this slab and coverage, and the slab's size wasn't varied for this case."], "doubts": ["Some of these results are doubtful; see the notes after them."], "values": [{"quantity": "segregation energy to the top atomic layer", "definition": "The neutral slab's energy with the Ge atom there, less that with it in the sixth atomic layer, so it's negative where the shallower site is favoured. There is one Ge atom to 147 Å² of the face, so neither state is the dilute bulk's. A state whose carrier was spread out was also relaxed from the structure and moments of one in which it's trapped.", "eV": {"r²SCAN+rVV10": -0.72, "HSE06-D3(BJ)": -0.8, "rev-vdW-DF2": -0.48, "RPBE": -0.52}, "agreement": "The slab's 3 methods with dispersion agree on the sign, and span 0.32 eV, or 44% of r²SCAN+rVV10's value. RPBE, without dispersion, has the same sign as r²SCAN+rVV10."}, {"quantity": "segregation energy to the second atomic layer", "definition": "As for the value before, at this site.", "eV": {"r²SCAN+rVV10": -0.28, "HSE06-D3(BJ)": -0.3, "rev-vdW-DF2": -0.16, "RPBE": -0.17}, "agreement": "The slab's 3 methods with dispersion agree on the sign, and span 0.14 eV, or 50% of r²SCAN+rVV10's value. RPBE, without dispersion, has the same sign as r²SCAN+rVV10."}, {"quantity": "segregation energy to the third atomic layer", "definition": "As for the value before, at this site.", "eV": {"r²SCAN+rVV10": -0.13, "HSE06-D3(BJ)": -0.09, "rev-vdW-DF2": -0.11, "RPBE": -0.14}, "agreement": "The slab's 3 methods with dispersion agree on the sign, and span 0.04 eV, or 31% of r²SCAN+rVV10's value. RPBE, without dispersion, has the same sign as r²SCAN+rVV10."}, {"quantity": "segregation energy to the fourth atomic layer", "definition": "As for the value before, at this site.", "eV": {"r²SCAN+rVV10": -0.01, "HSE06-D3(BJ)": -0.01, "rev-vdW-DF2": -0.01, "RPBE": 0.0}, "agreement": "The slab's 3 methods with dispersion agree on the sign, and span 0.00 eV."}], "states": {"about": "All of these are r²SCAN+rVV10's, unless a key names another method. An atom's number is its place in the cell, and a bonded neighbour is any atom within about 1.3 times the sum of the covalent radii, which at a saddle can be a mere contact. Atoms' moments are Hirshfeld's. A slab's gap and edges are those of the whole thin slab at its k-points, surface states and underside included, so they aren't the material's own. Those points omit Γ, so they can overstate even the slab's gap, and serve only to compare states. The dipole is the whole cell's, and is positive where its positive end is on top.", "each": [{"state": "Ge in the top atomic layer", "formula": "In₅₃GeP₅₄H₁₂", "forms_relaxed_by_dft": 1, "bonded_neighbours_Å": {"Ge8": "P20 2.36, P5 2.37, P4 2.37"}, "bader_charges_e": {"Ge8": 0.54}, "moments_muB": {"cell": 1.0, "Ge8": 0.49}, "gap_eV": {"r²SCAN+rVV10": 0.93, "HSE06-D3(BJ)": 1.28}, "band_edges_from_the_vacuum_eV": {"r²SCAN+rVV10": {"highest_filled": -5.1, "lowest_empty": -4.17}, "HSE06-D3(BJ)": {"highest_filled": -5.23, "lowest_empty": -3.95}}, "dipole_e_Å": -0.08, "positions_Å": "P4 2.28 4.32 24.20; P5 6.05 4.32 24.20; Ge8 4.16 5.70 23.83; P20 4.16 7.18 21.99"}, {"state": "Ge in the second atomic layer", "formula": "In₅₃GeP₅₄H₁₂", "forms_relaxed_by_dft": 2, "bonded_neighbours_Å": {"Ge16": "P4 2.30, P13 2.38, P28 2.39, P14 2.41"}, "bader_charges_e": {"Ge16": 0.74}, "moments_muB": {"cell": 1.0, "In7": 0.48}, "gap_eV": {"r²SCAN+rVV10": 0.64, "HSE06-D3(BJ)": 0.86}, "band_edges_from_the_vacuum_eV": {"r²SCAN+rVV10": {"highest_filled": -4.5, "lowest_empty": -3.86}, "HSE06-D3(BJ)": {"highest_filled": -4.51, "lowest_empty": -3.65}}, "dipole_e_Å": -0.14, "positions_Å": "P4 2.05 3.96 23.97; P13 0.12 1.52 21.89; P14 4.05 1.49 21.87; Ge16 2.07 2.87 21.95; P28 2.07 4.24 19.99"}, {"state": "Ge in the third atomic layer", "formula": "In₅₃GeP₅₄H₁₂", "forms_relaxed_by_dft": 2, "bonded_neighbours_Å": {"Ge32": "P20 2.37, P29 2.40, P28 2.40, P44 2.41"}, "bader_charges_e": {"Ge32": 0.73}, "moments_muB": {"cell": 1.0, "In8": 0.35}, "gap_eV": {"r²SCAN+rVV10": 0.42, "HSE06-D3(BJ)": 0.59}, "band_edges_from_the_vacuum_eV": {"r²SCAN+rVV10": {"highest_filled": -4.42, "lowest_empty": -4.0}, "HSE06-D3(BJ)": {"highest_filled": -4.37, "lowest_empty": -3.79}}, "dipole_e_Å": -0.22, "positions_Å": "P20 4.16 7.11 21.85; P28 2.22 4.41 19.93; P29 6.11 4.41 19.93; Ge32 4.16 5.82 19.86; P44 4.16 7.18 17.88"}, {"state": "Ge in the fourth atomic layer", "formula": "In₅₃GeP₅₄H₁₂", "forms_relaxed_by_dft": 3, "bonded_neighbours_Å": {"Ge40": "P28 2.46, P37 2.46, P38 2.46, P52 2.46"}, "bader_charges_e": {"Ge40": 0.66}, "moments_muB": {"cell": 1.0, "Ge40": 0.14, "P28": 0.11, "P37": 0.11, "P38": 0.11}, "gap_eV": {"r²SCAN+rVV10": 0.25, "HSE06-D3(BJ)": 0.46}, "band_edges_from_the_vacuum_eV": {"r²SCAN+rVV10": {"highest_filled": -4.04, "lowest_empty": -3.78}, "HSE06-D3(BJ)": {"highest_filled": -4.01, "lowest_empty": -3.55}}, "dipole_e_Å": -0.04, "positions_Å": "P28 2.08 4.25 19.85; P37 0.07 1.44 17.81; P38 4.09 1.44 17.81; Ge40 2.08 2.86 17.83; P52 2.08 4.27 15.81"}, {"state": "Ge in the sixth atomic layer", "formula": "In₅₃GeP₅₄H₁₂", "forms_relaxed_by_dft": 3, "bonded_neighbours_Å": {"Ge64": "P62 2.46, P61 2.46, P52 2.46, P76 2.47"}, "bader_charges_e": {"Ge64": 0.66}, "moments_muB": {"cell": 1.0, "Ge64": 0.14, "P76": 0.12, "P62": 0.11, "P61": 0.11}, "gap_eV": {"r²SCAN+rVV10": 0.28, "HSE06-D3(BJ)": 0.5}, "band_edges_from_the_vacuum_eV": {"r²SCAN+rVV10": {"highest_filled": -4.07, "lowest_empty": -3.79}, "HSE06-D3(BJ)": {"highest_filled": -4.06, "lowest_empty": -3.56}}, "dipole_e_Å": -0.05, "positions_Å": "P52 2.08 4.26 15.67; P61 0.07 1.43 13.67; P62 4.09 1.43 13.67; Ge64 2.08 2.85 13.64; P76 2.08 4.27 11.62"}]}, "notes_on_the_results": {"doubts": ["In the deep reference the dopant's carrier is spread out, while with the dopant in some shallower sites it's trapped on one other atom. Those values include that trapping, which a hybrid tends to favour."]}, "run_times": ["r²SCAN+rVV10 relaxation in our DFT code, with the learned potential PET-MAD choosing the steps, 11 runs (120 atoms): 672 to 2,502 s each on 16 vCPUs (AMD EPYC, Intel Xeon).", "r²SCAN+rVV10 single point in our DFT code, with a search for lower electronic states, 11 runs (120 atoms): 231 to 1,099 s each on 16 vCPUs (AMD EPYC, AMD EPYC 9755, Intel Xeon).", "rev-vdW-DF2 single point in our DFT code, with a search for lower electronic states, 5 runs (120 atoms): 189 to 1,205 s each on 16 vCPUs (AMD EPYC, Intel Xeon).", "RPBE single point in our DFT code, with a search for lower electronic states, 5 runs (120 atoms): 164 to 953 s each on 16 vCPUs (AMD EPYC, Intel Xeon).", "HSE06-D3(BJ) single point in our DFT code, with a search for lower electronic states, 5 runs (120 atoms): 29 to 39 s each on one H100."]}